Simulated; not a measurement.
{"property": "binding energies and charge levels of a defect pair", "host": "β-Si₃N₄", "formula": "Si3N4", "space_group": "P6_3/m", "defect": "Hf on a site of Si next to P on a site of Si", "symbol": "Hf_Si–P_Si", "method": "The defects' values and the gaps are calculated by DFT, and not measured. The main ones are the hybrid HSE06's, with PBE0's and r²SCAN's beside them where those were obtained. The program is the DFT code, a plane-wave PAW code, at 420 eV, with one mean-value k-point in each supercell. In every functional the cell is held at r²SCAN's lattice, and the host's sites and the distances between them are r²SCAN's. At each charge r²SCAN relaxed many starts in the small cell (sites, bonds made or broken, spins and random moves), and the best of those in the main cell. HSE06 then relaxed the best few at the charges that might be stable, with further starts where a carrier might settle on one atom. PBE0, whose gap is wider, relaxed HSE06's lowest states again. Charged cells have Kumagai and Oba's correction (Phys. Rev. B 89, 195205), by our own code, with the static permittivity. Band edges are the perfect crystal's in the same functional, a hybrid's from a coarse mesh plus r²SCAN's change to a fine one, and they aren't shifted to the measured gap. As a check of the size, r²SCAN's lowest structures were relaxed again in the large cell. There is no spin–orbit coupling, dispersion term or vibrational energy. Each run's spin is collinear and fixed. Open shells with no net spin were tried only on dangling bonds in a covalent crystal, or where some moments had turned over by themselves. Holes on separate anions were mostly tried only with parallel spins, so their net spin is undecided.", "known_error": "Against 60 measured levels of pairs, most of them in Si and none a deep one in an oxide, this method's HSE06 missed by 0.09 eV on average and by at most 0.42, so close levels or spins may be in the wrong order, and 14 of the 60 came out metastable or at or beyond a band's edge. Against 18 measured binding energies HSE06 missed by 0.21 eV on average and by at most 0.74, nearly always binding too strongly. Other functionals' values weren't checked against measurements. Levels in wide-gap oxides and nitrides are probably less sure, since they move with the share of exact exchange. The large cell moved about 95% of r²SCAN's levels and bindings by 0.09 eV or less, though it tends to move a layered host's further. Searching 61 defects again, with three times the random moves, found a lower state in HSE06 for 5 of them, by 0.2 to 0.5 eV, and at 7 of 183 stable charges.", "definitions": "The two parts are nearest neighbours of their kinds of site, and an interstitial lies beside its partner or on an atom beside it. A binding energy is the separate parts' energy less the pair's, so it's positive where they attract. At a fixed charge the parts share it in the cheapest way that their counted states allow, which may leave a hole (h⁺) or an electron (e⁻) to the crystal. At a given Fermi level each has its own stable charge, and electrons come and go at that level. A neutral defect is the lowest of its neutral state and its charged ones with their carriers given to the crystal, at the band's edge or self-trapped. Each charge has the lowest sites, shape and spin that were found for it, so a level may join states on unlike sites. Levels are thermodynamic. Stable charges, structures and unlabelled values are HSE06's. A level at or just beyond an edge is of a localised state, and may lie inside the real gap, above all where HSE06's is too narrow. Another functional's values are for the same charges, from its own valence band, and may lie outside its own gap. They're left out where no such state was obtained in it, or its lowest isn't counted. A state isn't counted if a carrier has over 30% of its weight spread on the far half of the atoms, so shallow, hydrogen-like levels are missing, and such a donor or acceptor shows as charged across the gap. Nor is one in which the host breaks down at an extreme charge, by joining its anions with more holes than the parts bring or by further atoms leaving their sites, though most that have a milder charge's shape do count, as do most pairs with v_O at +2. Such states weren't searched in full. A state's energy is its cell's less the perfect cell's, with its electrons exchanged at the valence band's top and no reservoir for its atoms. Its nearest atoms are in Å from its middle. An atom's moment is the spin in its share of the cell, which can be a neighbour's dangling bond's. A small v is a vacancy.", "notes_with_values_in_HSE06_unless_they_name_another_method": ["Some of these results are doubtful; see the notes after them."], "band_gap_eV": {"HSE06": 5.78, "PBE0": 6.54, "r2SCAN": 4.99}, "binding_energies": {"at_fixed_charge": [{"reaction": "Hf_Si(0) + P_Si(+1) → Hf_Si–P_Si(+1)", "binding_eV": {"HSE06": 0.26, "PBE0": 0.26, "r2SCAN": 0.25, "r2SCAN_in_the_large_cell": 0.27}}, {"reaction": "Hf_Si(0) + P_Si(-1) → Hf_Si–P_Si(-1)", "binding_eV": {"HSE06": 0.92, "PBE0": 0.91, "r2SCAN": 0.81, "r2SCAN_in_the_large_cell": 0.81}}, {"reaction": "Hf_Si(-2) + P_Si(-1) → Hf_Si–P_Si(-3)", "binding_eV": {"HSE06": 1.35, "PBE0": 1.36, "r2SCAN": 1.39, "r2SCAN_in_the_large_cell": 1.42}}, {"reaction": "Hf_Si(-2) + P_Si(-3) → Hf_Si–P_Si(-5)", "binding_eV": {"HSE06": 0.64, "PBE0": 0.65, "r2SCAN": 0.76, "r2SCAN_in_the_large_cell": 0.75}}], "by_fermi_level_in_HSE06": [{"fermi_level": "the valence band's top", "reaction": "Hf_Si(0) + P_Si(+1) → Hf_Si–P_Si(+1)", "binding_eV": {"HSE06": 0.26}}, {"fermi_level": "mid-gap", "reaction": "Hf_Si(0) + P_Si(+1) → Hf_Si–P_Si(+1)", "binding_eV": {"HSE06": 0.26}}, {"fermi_level": "the conduction band's bottom", "reaction": "Hf_Si(-2) + P_Si(-3) → Hf_Si–P_Si(-5)", "binding_eV": {"HSE06": 0.64}}], "between_neutral_defects_in_HSE06": {"binding_eV": {"HSE06": 1.02}, "with_their_carriers_in_the_crystal": []}, "further_apart_in_r2SCAN": {"charge": 1, "about": "Some pairings beyond nearest neighbours, on the nearest pair's kinds of site, each relaxed once at its spin, with no search. A negative energy means that it's bound more strongly.", "pairings": [{"sites_apart_Å": 3.89, "energy_above_the_nearest_pair_eV": {"r2SCAN": 0.39}}]}}, "stable_charges_in_HSE06": [1, -1, -3, -5], "charge_transition_levels": [{"transition": "(+1/-1)", "above_valence_band_eV": {"HSE06": 3.69, "PBE0": 4.08, "r2SCAN": 3.07, "r2SCAN_in_the_large_cell": 3.07}, "below_conduction_band_in_HSE06_eV": 2.09}, {"transition": "(-1/-3)", "above_valence_band_eV": {"HSE06": 4.67, "PBE0": 5.06, "r2SCAN": 3.98, "r2SCAN_in_the_large_cell": 3.98}, "below_conduction_band_in_HSE06_eV": 1.1}, {"transition": "(-3/-5)", "above_valence_band_eV": {"HSE06": 5.34, "PBE0": 5.73, "r2SCAN": 4.64, "r2SCAN_in_the_large_cell": 4.67}, "below_conduction_band_in_HSE06_eV": 0.43}], "levels_of_metastable_charges_between": [{"transition": "(+1/0)", "above_valence_band_eV": {"HSE06": 3.97, "r2SCAN": 3.32}, "below_conduction_band_in_HSE06_eV": 1.81}, {"transition": "(0/-1)", "above_valence_band_eV": {"HSE06": 3.41, "r2SCAN": 2.81}, "below_conduction_band_in_HSE06_eV": 2.36}, {"transition": "(-1/-2)", "above_valence_band_eV": {"HSE06": 4.95, "r2SCAN": 4.21}, "below_conduction_band_in_HSE06_eV": 0.82}, {"transition": "(-2/-3)", "above_valence_band_eV": {"HSE06": 4.4, "r2SCAN": 3.75}, "below_conduction_band_in_HSE06_eV": 1.38}, {"transition": "(-3/-4)", "above_valence_band_eV": {"HSE06": 5.47, "r2SCAN": 4.65}, "below_conduction_band_in_HSE06_eV": 0.3}, {"transition": "(-4/-5)", "above_valence_band_eV": {"HSE06": 5.22, "r2SCAN": 4.63}, "below_conduction_band_in_HSE06_eV": 0.56}], "parts_alone": {"Hf_Si": {"stable_charges_in_HSE06": [0, -1, -2], "charge_transition_levels": [{"transition": "(0/-1)", "above_valence_band_eV": {"HSE06": 4.73, "PBE0": 5.12, "r2SCAN": 4.09, "r2SCAN_in_the_large_cell": 4.1}, "below_conduction_band_in_HSE06_eV": 1.04}, {"transition": "(-1/-2)", "above_valence_band_eV": {"HSE06": 5.06, "PBE0": 5.44, "r2SCAN": 4.46, "r2SCAN_in_the_large_cell": 4.47}, "below_conduction_band_in_HSE06_eV": 0.72}]}, "P_Si": {"stable_charges_in_HSE06": [1, -1, -3], "charge_transition_levels": [{"transition": "(+1/-1)", "above_valence_band_eV": {"HSE06": 4.02, "PBE0": 4.4, "r2SCAN": 3.34, "r2SCAN_in_the_large_cell": 3.34}, "below_conduction_band_in_HSE06_eV": 1.76}, {"transition": "(-1/-3)", "above_valence_band_eV": {"HSE06": 4.99, "PBE0": 5.38, "r2SCAN": 4.32, "r2SCAN_in_the_large_cell": 4.34}, "below_conduction_band_in_HSE06_eV": 0.79}], "levels_of_metastable_charges_between": [{"transition": "(+1/0)", "above_valence_band_eV": {"HSE06": 4.73, "r2SCAN": 4.01}, "below_conduction_band_in_HSE06_eV": 1.05}, {"transition": "(0/-1)", "above_valence_band_eV": {"HSE06": 3.31, "r2SCAN": 2.67}, "below_conduction_band_in_HSE06_eV": 2.47}, {"transition": "(-1/-2)", "above_valence_band_eV": {"HSE06": 5.28, "PBE0": 5.67, "r2SCAN": 4.54, "r2SCAN_in_the_large_cell": 4.56}, "below_conduction_band_in_HSE06_eV": 0.49}, {"transition": "(-2/-3)", "above_valence_band_eV": {"HSE06": 4.7, "PBE0": 5.08, "r2SCAN": 4.1, "r2SCAN_in_the_large_cell": 4.12}, "below_conduction_band_in_HSE06_eV": 1.08}]}}, "states": [{"method": "HSE06", "charge": 1, "stable_for_fermi_levels_eV": [0.0, 3.69], "net_spin_μB": 0, "structure": "One Hf lies on a 4-fold site of Si, with 5 N at 1.98 to 2.78 Å. One P lies on a 4-fold site of Si, with 4 N at 1.60 to 1.66 Å. Those two atoms are 3.18 Å apart.", "energy_eV": {"HSE06": -15204.719}, "of_which_Kumagai_Oba_correction_eV": 0.41, "nearest_atoms": ["Hf -0.57 1.49 0.00", "P 0.57 -1.49 0.00", "N 0.90 0.08 0.00", "N 2.05 -2.21 0.01", "N -0.26 -1.90 1.38", "N -0.26 -1.90 -1.37", "N -0.71 2.48 -1.70", "N -0.71 2.48 1.70", "N -2.18 0.31 0.00"], "next_state_found": {"method": "HSE06", "higher_by_eV": {"HSE06": 0.03}, "net_spin_μB": 0, "structure": "One Hf lies on a 4-fold site of Si, with 5 N at 1.97 to 2.81 Å. One P lies on a 4-fold site of Si, with 4 N at 1.60 to 1.67 Å. Those two atoms are 3.02 Å apart."}}, {"method": "HSE06", "charge": 0, "stable_for_fermi_levels_eV": null, "net_spin_μB": 1, "structure": "One Hf lies 0.30 Å from a 4-fold site of Si, with 5 N at 1.99 to 2.71 Å. One P lies on a 4-fold site of Si, with 4 N at 1.57 to 1.67 Å. Those two atoms are 3.07 Å apart. Its largest moments, in μB, are 0.36 on Hf.", "energy_eV": {"HSE06": -15200.751}, "of_which_Kumagai_Oba_correction_eV": 0}, {"method": "HSE06", "charge": -1, "stable_for_fermi_levels_eV": [3.69, 4.67], "net_spin_μB": 0, "structure": "One Hf lies 0.54 Å from a 4-fold site of Si, with 5 N at 2.01 to 2.30 Å. One P lies between the sites, with 3 N at 1.62 to 1.70 Å and 2 Si at 2.47 Å. A 4-fold site of Si is empty, 2.49 Å from the Hf and 1.07 Å from the P. Those two atoms are 3.24 Å apart.", "energy_eV": {"HSE06": -15197.339}, "of_which_Kumagai_Oba_correction_eV": -0.008, "nearest_atoms": ["Hf -1.78 0.65 0.00", "P 1.12 -0.81 0.00", "N -0.50 -0.95 0.00", "N 1.60 -0.16 1.49", "N 1.60 -0.16 -1.50", "N 0.13 1.93 0.00", "N -2.33 1.62 -1.67", "N -2.33 1.62 1.67", "N -3.63 -0.52 0.00"], "next_state_found": {"method": "HSE06", "higher_by_eV": {"HSE06": 0.08}, "net_spin_μB": 0, "structure": "One P lies between the sites, with 3 N at 1.67 to 1.75 Å. One Hf lies on a 4-fold site of Si, with 5 N at 1.99 to 2.81 Å. A 4-fold site of Si is empty, 1.54 Å from the P and 2.66 Å from the Hf. Those two atoms are 3.27 Å apart."}}, {"method": "HSE06", "charge": -2, "stable_for_fermi_levels_eV": null, "net_spin_μB": 1, "structure": "One P lies between the sites, with 3 N at 1.63 to 1.76 Å. One Hf lies 0.37 Å from a 4-fold site of Si, with 5 N at 2.01 to 2.72 Å. A 4-fold site of Si is empty, 1.62 Å from the P and 2.68 Å from the Hf. Those two atoms are 3.39 Å apart. Its largest moments, in μB, are 0.35 on Hf.", "energy_eV": {"HSE06": -15192.388}, "of_which_Kumagai_Oba_correction_eV": 0.419}, {"method": "HSE06", "charge": -3, "stable_for_fermi_levels_eV": [4.67, 5.34], "net_spin_μB": 0, "structure": "One Hf lies between the sites, with 6 N at 1.94 to 2.86 Å. One P lies between the sites, with 2 N at 1.83 Å. A 4-fold site of Si is empty, 1.39 Å from the Hf and 3.57 Å from the P. A 4-fold site of Si is empty, 1.62 Å from the Hf and 1.76 Å from the P. The two empty sites are 2.91 Å apart. Those two atoms are 2.69 Å apart. Of the host's other atoms, these have drawn together: N–Si from 3.11 to 1.83 Å.", "energy_eV": {"HSE06": -15187.989}, "of_which_Kumagai_Oba_correction_eV": 1.268, "nearest_atoms": ["Hf 0.48 -0.46 0.51", "P -1.23 0.61 -1.28", "N 0.10 0.93 -2.50", "N 0.37 0.93 3.35", "N 1.83 -1.18 -0.99", "N -1.15 -1.20 -1.05", "N -1.16 -1.17 1.73", "N 1.90 -1.22 1.84", "N 1.18 1.34 0.42"], "next_state_found": {"method": "HSE06", "higher_by_eV": {"HSE06": 0.79}, "net_spin_μB": 0, "structure": "One P lies between the sites, with 3 N at 1.61 to 1.78 Å. One Hf lies 0.40 Å from a 4-fold site of Si, with 5 N at 2.03 to 2.74 Å and 1 Si at 2.63 Å. A 4-fold site of Si is empty, 1.67 Å from the P and 2.67 Å from the Hf. Those two atoms are 3.43 Å apart."}}, {"method": "HSE06", "charge": -4, "stable_for_fermi_levels_eV": null, "net_spin_μB": 1, "structure": "One Hf lies between the sites, with 6 N at 1.94 to 2.88 Å. One P lies between the sites, with 1 N at 1.84 Å. A 4-fold site of Si is empty, 1.43 Å from the Hf and 3.38 Å from the P. A 4-fold site of Si is empty, 1.57 Å from the Hf and 2.03 Å from the P. The two empty sites are 2.91 Å apart. Those two atoms are 2.61 Å apart. Of the host's other atoms, these have drawn together: N–Si from 3.11 to 1.82 Å. Its largest moments, in μB, are 0.64 on P and 0.12 on N.", "energy_eV": {"HSE06": -15182.516}, "of_which_Kumagai_Oba_correction_eV": 2.433}, {"method": "HSE06", "charge": -5, "stable_for_fermi_levels_eV": [5.34, 5.78], "net_spin_μB": 0, "structure": "One Hf lies between the sites, with 6 N at 1.93 to 2.93 Å. One P lies between the sites, with 1 N at 1.88 Å and 1 Si at 2.44 Å. A 4-fold site of Si is empty, 1.46 Å from the Hf and 3.52 Å from the P. A 4-fold site of Si is empty, 1.53 Å from the Hf and 2.28 Å from the P. The two empty sites are 2.91 Å apart. Those two atoms are 2.71 Å apart. Of the host's other atoms, these have drawn together: N–Si from 3.11 to 1.85 Å.", "energy_eV": {"HSE06": -15177.3}, "of_which_Kumagai_Oba_correction_eV": 3.887, "nearest_atoms": ["Hf 0.55 -0.42 0.34", "P -1.64 0.57 -0.94", "N 1.98 -1.18 -1.08", "N 0.53 0.94 3.28", "N 2.01 -1.19 1.71", "N -1.07 -1.23 -1.06", "N -0.96 -1.26 1.69", "N 1.32 1.35 0.32", "N 0.74 1.00 -2.76"], "next_state_found": {"method": "HSE06", "higher_by_eV": {"HSE06": 0.91}, "net_spin_μB": 2, "structure": "One Hf lies between the sites, with 6 N at 1.94 to 2.94 Å. One P lies between the sites, with 6 N at 2.59 to 3.01 Å, 5 Si at 2.60 to 3.11 Å and 1 Hf at 2.63 Å. A 4-fold site of Si is empty, 1.50 Å from the Hf and 3.14 Å from the P. A 4-fold site of Si is empty, 1.49 Å from the Hf and 2.47 Å from the P. The two empty sites are 2.91 Å apart. Those two atoms are 2.63 Å apart. Of the host's other atoms, these have drawn together: N–Si from 3.11 to 1.78 Å. Its largest moments, in μB, are 1.28 on P and 0.15 on N."}}, {"method": "HSE06", "charge": -6, "stable_for_fermi_levels_eV": null, "net_spin_μB": 1, "structure": "One Hf lies between the sites, with 5 N at 1.94 to 2.21 Å. One P lies between the sites, with 5 Si at 2.41 to 3.04 Å, 6 N at 2.66 to 3.09 Å and 1 Hf at 2.86 Å. A 4-fold site of Si is empty, 1.55 Å from the Hf and 3.58 Å from the P. A 4-fold site of Si is empty, 1.43 Å from the Hf and 2.64 Å from the P. The two empty sites are 2.91 Å apart. Those two atoms are 2.86 Å apart. Of the host's other atoms, these have drawn together: N–Si from 3.11 to 1.83 Å. Its largest moments, in μB, are 0.70 on P.", "energy_eV": {"HSE06": -15171.023}, "of_which_Kumagai_Oba_correction_eV": 5.625}, {"method": "HSE06", "charge": -7, "stable_for_fermi_levels_eV": null, "net_spin_μB": 0, "structure": "One Hf lies between the sites, with 5 N at 1.94 to 2.21 Å. One P lies between the sites, with 3 Si at 2.33 to 2.41 Å and 5 N at 2.71 to 2.89 Å. A 4-fold site of Si is empty, 1.55 Å from the Hf and 3.66 Å from the P. A 4-fold site of Si is empty, 1.43 Å from the Hf and 2.96 Å from the P. The two empty sites are 2.91 Å apart. Those two atoms are 3.07 Å apart. Of the host's other atoms, these have drawn together: N–Si from 3.11 to 1.84 Å.", "energy_eV": {"HSE06": -15165.484}, "of_which_Kumagai_Oba_correction_eV": 7.783}], "search": {"charges_tried": [-8, -7, -6, -5, -4, -3, -2, -1, 0, 1, 2, 3], "r2SCAN_relaxations_in_the_small_cell": 665, "r2SCAN_relaxations_in_the_main_cell": 88, "HSE06_relaxations": 35}, "host_crystal": {"lattice": "relaxed in r²SCAN", "primitive_cell_Å": ["0.0000 0.0000 -2.9056", "3.8027 -6.5865 0.0000", "-7.6055 0.0000 0.0000"], "atoms_Å": ["Si -4.0126 -3.9121 -2.1792", "Si 0.2099 -2.6744 -0.7264", "Si 1.3817 -5.4311 -0.7264", "Si -5.1844 -1.1554 -2.1792", "Si -2.2112 -1.5190 -2.1792", "Si -1.5916 -5.0676 -0.7264", "N -3.8027 -2.1955 -2.1792", "N 0.0000 -4.3910 -0.7264", "N -2.4278 -4.6168 -2.1792", "N -1.3750 -1.9697 -0.7264", "N -4.8211 -4.4109 -0.7264", "N 1.0184 -2.1756 -2.1792", "N 1.4094 -6.3806 -2.1792", "N -5.2121 -0.2059 -0.7264"], "static_permittivity_in_r2SCAN_xx_yy_zz": [7.7, 7.7, 7.7], "supercells": {"small": {"atoms": 84, "nearest_image_Å": 9.6}, "main": {"atoms": 168, "nearest_image_Å": 13.2, "matrix": [[0, 2, 1], [0, 1, -1], [-4, -1, 0]], "k_point": [0.105, -0.188, -0.292]}, "large": {"atoms": 336, "nearest_image_Å": 16.3}}}, "notes_on_the_results": {"notes_with_values_in_HSE06_unless_they_name_another_method": ["Hf_Si–P_Si(-5) has more electrons than such parts usually hold, near the conduction band, so some may be the host's own.", "Hf_Si–P_Si(-5) has a charge correction of 3.9 eV, so its energy is less sure.", "Hf_Si–P_Si(-5) fits a point charge poorly, so its correction may be off by 0.2 eV, by a rough estimate.", "Hf_Si(-2) has more electrons than such parts usually hold, near the conduction band, so some may be the host's own.", "Hf_Si(-5) has a state in which atoms of the host have left their sites to take the further electrons, which isn't counted. It would lie under the more positive charges for a Fermi level above 5.63 eV.", "Hf_Si(-4) has a state in which atoms of the host have left their sites to take the further electrons, which isn't counted. It would lie under the more positive charges for a Fermi level above 5.66 eV.", "P_Si(-3) has more electrons than such parts usually hold, near the conduction band, so some may be the host's own."]}, "run_times": ["search of many r²SCAN relaxations, four at a time, in the small cell, 15 runs (84 atoms): 636 to 1,353 s each on 16 vCPUs (AMD EPYC).", "r²SCAN relaxation, in the main cell, 90 runs: 37 to 266 s each on 8 vCPUs (AMD EPYC, Intel Xeon).", "HSE06 band edges, in the primitive cell (14 atoms): 13 s on 32 vCPUs (AMD EPYC).", "r²SCAN band edges, in the primitive cell, 2 runs (14 atoms): 4 to 16 s each on 32 vCPUs (AMD EPYC).", "HSE06 relaxation, in the main cell, 36 runs: 5 to 19 s each on one H100.", "r²SCAN relaxation, in the large cell: 35 s on 32 vCPUs (AMD EPYC).", "r²SCAN relaxation, in the large cell, 5 runs: 5 to 6 s each on one H100.", "PBE0 relaxation, in the main cell, 6 runs: 5 s each on one H100.", "PBE0 band edges, in the primitive cell (14 atoms): 11 s on 32 vCPUs (AMD EPYC)."]}